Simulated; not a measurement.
{"formula": "TlSr2RuO6", "space_group": "C2/m", "property": "relaxed structure and formation energy", "method": {"name": "r²SCAN", "program": "dft", "known_error": "On oxides and halides in our tests, it missed measured formation enthalpies by 0.07 eV per atom and volumes by 1% on average. Its competing phases and elements may have used any of our builds. Put on one zero, their energies agreed within 0.13 meV per atom in nine of ten, but about one magnetic run in fifty ended in another state."}, "notes": ["A learned potential took the relaxation's first steps, and DFT finished it. No distortion of lower symmetry was looked for, except any that an order of spins or orbitals brings, so the crystal may be unstable against one.", "The values with spin–orbit coupling rest on a further run, with no atom moved and the spins started along c. All the others leave it out.", "The hull is built from a list of measured and predicted phases of these elements, in the same method. Most of those were relaxed by a learned potential and then loosely by DFT, which in a few left the potential's cell as it was.", "In our tests the cohesive energies of 22 transition metals missed by 0.4 eV per atom on average, and a compound carries its elements' errors in proportion.", "Without spin–orbit coupling, which lowers free atoms of Tl, Pb, Bi and Po, the cohesive energy is too high.", "A label such as O1 counts that element's sites, in the structure's order.", "Our list of phases has no other structure of this formula, so none was compared.", "Its gap is called direct or indirect in the zone of the magnetic cell, which is twice as large as the crystal's primitive cell and folds its bands.", "The magnetic orders were compared without spin–orbit coupling, which is strong on Ru, and can change which is lowest.", "r²SCAN can choose the wrong magnetic order, or give one to a crystal that really has none."], "caution": "Some of these results are doubtful; see the notes after them.", "values": {"formation_energy_eV_per_atom": -1.919, "energy_above_hull_meV_per_atom": 16, "cohesive_energy_eV_per_atom": 4.82, "band_gap_eV": 0.73, "gap_is_direct": false, "least_direct_gap_eV": 0.89, "density_g_per_cm3": 7.02, "volume_Å3_per_atom": 13.64, "magnetic_order": "antiferromagnetic", "kind_of_order_is_decided_in_this_method": true, "net_moment_μB_per_formula_unit": 0.0, "formation_energy_with_spin_orbit_eV_per_atom": -1.91, "band_gap_with_spin_orbit_eV": 0.73, "dimensions_of_bonding": 3, "is_polar": false, "nearest_neighbours_Å": {"Ru–O": 1.95, "Tl–O": 2.23, "Sr–O": 2.48}, "neighbours": {"Tl": "6 O (4 at 2.23 and 2 at 2.25 Å) [TlO₆ octahedron, angles 85 to 95°]", "Sr": "9 O (5 at 2.48 to 2.59 and 4 at 2.93 to 3.16 Å) [3 more O at 3.32 to 3.39 Å]", "Ru": "6 O (4 at 1.95 and 2 at 1.96 Å) [RuO₆ octahedron]", "O1": "1 Ru at 1.96 Å, 1 Tl at 2.25 Å and 3 Sr (1 at 2.48 and 2 at 2.93 Å)", "O2": "1 Ru at 1.95 Å, 1 Tl at 2.23 Å (Ru–O–Tl 156°) and 3 Sr (1 at 2.55, 1 at 2.59 and 1 at 3.16 Å)"}, "shortest_distances_of_other_pairs_Å": {"Sr–Ru": 3.48, "Tl–Sr": 3.53, "Sr–Sr": 4.0}, "lowest_mixture_of_other_formulas": [{"formula": "Sr4Ru2O9", "space_group": "P321", "share_of_atoms": 0.75, "formation_energy_eV_per_atom": -2.319, "structure_is_from": "the Materials Project"}, {"formula": "Tl2O3", "space_group": "Ia-3", "share_of_atoms": 0.25, "formation_energy_eV_per_atom": -0.783, "structure_is_from": "the Materials Project"}], "energy_above_that_mixture_meV_per_atom": 16}, "structure": {"cell": {"a": 9.894, "b": 5.728, "c": 5.855, "beta": 124.71}, "sites": [["Tl", "2a", 0, 0, 0], ["Sr", "4i", 0.2465, 0, 0.7347], ["Ru", "2d", 0, 0.5, 0.5], ["O", "4i", 0.2701, 0, 0.1796], ["O", "8j", 0.0526, 0.2622, 0.3228]], "relaxed_in": "r²SCAN", "before_relaxation": {"source": "a calculated one, made by putting other elements into a structure from the Materials Project or the Crystallography Open Database and relaxing it with the learned potential PET-OMat", "space_group": "C2/m", "cell": {"a": 9.956, "b": 5.791, "c": 5.926, "beta": 124.47}, "sites": [["Tl", "2a", 0, 0, 0], ["Sr", "4i", 0.2451, 0, 0.7314], ["Ru", "2d", 0, 0.5, 0.5], ["O", "4i", 0.271, 0, 0.1747], ["O", "8j", 0.056, 0.2627, 0.3278]]}}, "notes_on_the_results": {"notes": ["Through its 6 O, Tl shares faces with 2 Sr, edges with 6 Sr, and corners with 6 Ru. Through its 9 O, Sr shares faces with 1 Tl, 1 Sr and 2 Ru, edges with 3 Tl, 4 Sr and 1 Ru, and corners with 6 Sr and 1 Ru. Through its 6 O, Ru shares faces with 4 Sr, edges with 2 Sr, and corners with 6 Tl and 2 Sr.", "The formation energy is relative to hcp Tl, fcc Sr (ferromagnetic in r²SCAN, unlike the real metal; the moments lower that metal by about 8 meV per Sr atom), hcp Ru and O₂ molecules.", "In its magnetic order, a distortion shifts atoms by up to 0.01 Å, which is averaged out in the structure that is given.", "Without a U, the gap in r²SCAN of a compound with moments on an open d shell can be several times too narrow."]}, "run_times": {"relaxation_and_ground_state": ["r²SCAN single point, 4 runs (10 atoms): from 8 s (5×5×5 k-mesh, light settings) to 20 s (128 k-points, spin-polarised, light settings) on 4 vCPUs (Intel Xeon), summing to 59 s.", "r²SCAN single point, 8 runs (spin-polarised): from 7 s (20 atoms, 64 k-points, light settings) to 29 s (20 atoms, 150 k-points) on 16 vCPUs (Intel Xeon), summing to 1.8 min.", "r²SCAN relaxation, 2 runs (spin-polarised): 35 s (10 atoms, 300 k-points, 5 steps) and 39 s (20 atoms, 150 k-points, 4 steps) on 16 vCPUs (Intel Xeon).", "r²SCAN single point with band energies, 4 runs (20 atoms, spin-polarised): from 18 s (48 k-points, bands at 13 k-points) to 83 s (150 k-points, bands at 260 k-points) on 16 vCPUs (Intel Xeon), summing to 2.9 min.", "r²SCAN+SOC single point with band energies (20 atoms, 48 k-points, bands at 13 k-points): 53 s on 16 vCPUs (Intel Xeon).", "Together these used 1.9 vCPU-hours."]}}